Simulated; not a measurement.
{"formula": "CuCr2S4", "space_group": "Fd-3m", "property": "magnetocrystalline anisotropy and orbital moments", "method": {"name": "r²SCAN with spin–orbit coupling, by second variation with a local stand-in for r²SCAN's exchange–correlation kernel in the spins' response", "program": "dft", "known_error": "We haven't tested its orbital moments against measurements."}, "notes": ["Orbital moments are means over a site's atoms, within atomic spheres, in second variation, and positive where parallel to the atom's spin.", "The finest k-mesh has 216 points, with 135 empty bands and a smearing of 0.1 eV.", "The remaining notes are on the crystal's structure and ground state.", "Without a U, r²SCAN can turn an insulating sulfide or selenide with moments into a metal, as r²SCAN did GaV₄S₈ in our tests, though most such metals had no gap in HSE06 either.", "r²SCAN can give a metal moments that are too large, or that the real one lacks, and can choose the wrong order."], "values": {"anisotropy_constant_MJ_per_m3": null, "spin_magnetisation_T": 0.5, "orbital_moments_μB": {"spins along a": {"Cu": 0.018, "Cr": -0.019}}}, "measured": ["Measured: saturation moment per atom 0.654 μB (normal spinel).", "Measured: saturation moment per atom 0.71 μB (spinel).", "Measured: saturation moment per atom 0.657 μB (spinel, 4.5 K)."], "structure": {"origin_choice": 2, "cell": {"a": 9.836}, "sites": [["Cu", "8a", 0.125, 0.125, 0.125], ["Cr", "16d", 0.5, 0.5, 0.5], ["S", "32e", 0.2573, 0.2573, 0.2573]], "relaxed_in": "r²SCAN", "starting_structure": "a measured one from the Crystallography Open Database"}, "ground_state": {"method": "r²SCAN", "program": "dft", "energy_above_hull_meV_per_atom": 0, "magnetic_order": "ferromagnetic"}, "notes_on_the_results": {"notes": ["Spin–orbit coupling is added to the collinear state by second variation. In r²SCAN the spin moments within atomic spheres are Cu −0.20, Cr 2.68, S −0.14 μB.", "The crystal and its order are cubic, so to second order in the coupling no direction is favoured. The fourth-order constant that is left isn't calculated. In a metal it is usually some hundredths of a MJ/m³, but can be much more where an atom has a large orbital moment."]}, "run_times": {"this_property": ["r²SCAN single point with force-theorem magnetic anisotropy (14 atoms, 6×6×6 k-mesh, spin-polarised): 47 s on 4 vCPUs (AMD EPYC)."]}}